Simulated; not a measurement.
{"formula": "K4(H3AsO4)(HSO4)2(SO4)", "space_group": "P-1", "property": "refractive index and optical absorption", "method": {"name": "r²SCAN by independent particles, moved to HSE06's gap, without excitons, local fields, phonons or spin–orbit coupling", "program": "dft", "known_error": "In our tests on 54 crystals with direct gaps over 1.2 eV, it missed the refractive index measured below the gap by 3% on average, while Abbe numbers were about a quarter too high, and absorption near the edge was often only half the measured."}, "notes": ["The onsets share the error of HSE06's gap. In our tests on 19 crystals other than halides to which it gave over 6 eV, HSE06 missed the measured gap, mostly an edge of absorption, by 0.65 eV on average, and was usually too narrow.", "The remaining notes are on the crystal's structure and ground state.", "The gap in r²SCAN is typically 20 to 30% too narrow, by our tests."], "structure": {"cell": {"a": 8.896, "b": 10.113, "c": 10.69, "alpha": 72.57, "beta": 66.31, "gamma": 65.29}, "sites": [["K", "2i", 0.2167, 0.0456, 0.0063], ["K", "2i", 0.2323, 0.5726, 0.0951], ["K", "2i", 0.2441, 0.924, 0.3988], ["K", "2i", 0.2678, 0.479, 0.509], ["H", "2i", 0.1869, 0.4101, 0.8512], ["H", "2i", 0.2192, 0.7746, 0.8638], ["H", "2i", 0.2581, 0.2617, 0.2557], ["H", "2i", 0.3233, 0.1164, 0.6453], ["H", "2i", 0.3292, 0.7411, 0.6289], ["As", "2i", 0.4728, 0.8181, 0.7192], ["S", "2i", 0.0333, 0.6968, 0.7699], ["S", "2i", 0.0441, 0.1808, 0.6888], ["S", "2i", 0.4664, 0.3251, 0.8151], ["O", "2i", 0.0111, 0.1433, 0.8386], ["O", "2i", 0.0342, 0.5444, 0.7949], ["O", "2i", 0.06, 0.0606, 0.6304], ["O", "2i", 0.0726, 0.7205, 0.8821], ["O", "2i", 0.0778, 0.6772, 0.3507], ["O", "2i", 0.1412, 0.1969, 0.2343], ["O", "2i", 0.1677, 0.7202, 0.6351], ["O", "2i", 0.2253, 0.2071, 0.6211], ["O", "2i", 0.2739, 0.3194, 0.8851], ["O", "2i", 0.3129, 0.7988, 0.8739], ["O", "2i", 0.3325, 0.3092, 0.2654], ["O", "2i", 0.4282, 0.8241, 0.1412], ["O", "2i", 0.4442, 0.7591, 0.5992], ["O", "2i", 0.4771, 0.9863, 0.6819], ["O", "2i", 0.4721, 0.4381, 0.8698], ["O", "2i", 0.4992, 0.3606, 0.6655]], "relaxed_in": "r²SCAN", "starting_structure": "a calculated one from the Materials Project"}, "values": {"refractive_index_at_long_wavelengths": 1.52, "electronic_permittivity": 2.3, "refractive_index_at_589_nm": 1.53, "refractive_index_at_589_nm_by_polarisation": {"at 38° from c": 1.51, "at 37° from a": 1.53, "at 8° from b": 1.54}, "birefringence_at_long_wavelengths": 0.025, "birefringence_at_589_nm": 0.026, "abbe_number": 81, "onset_of_direct_absorption_at_1_per_μm_eV": 6.97, "onset_above_band_gap_eV": 0.56, "onset_of_direct_absorption_at_10_per_μm_eV": 8.45, "direct_absorption_at_589_nm_per_μm": 0, "efficiency_of_an_ideal_solar_cell_0.5_μm_thick_by_direct_absorption_percent": 0.0}, "ground_state": {"method": "r²SCAN", "program": "dft", "energy_above_hull_meV_per_atom": 0, "magnetic_order": "none"}, "notes_on_the_results": {"notes": ["Every transition is moved up by 1.29 eV, which makes the least direct gap 6.41 eV, as in HSE06. That is also its band gap. The calculated cell is nearly 2 copies of a smaller one, whose bands it folds together, so the least direct gap here may be an indirect gap of that smaller cell.", "The transition across r²SCAN's least direct gap, at Γ in this cell's folded zone, is forbidden or nearly so: its Kane energy 2|p|²/m is under 0.01 eV. The first transition at that point whose mean Kane energy is 1 eV or more lies 1.84 eV higher.", "Direct absorption that is under 1 per μm, but can still matter in a thick piece, begins at the least direct gap of 6.41 eV.", "Some polarisation reaches 1 per μm at 6.90 eV, and at 7.40 eV all of them do, a spread of 0.50 eV. The first polarisation lies at 26° from c and the last at 57° from b, 83° apart. In between, the strongest absorption falls back to 1.5 per μm, at 7.23 eV.", "Up to 13 eV, the mean ε₂, smoothed by 0.1 eV, has peaks of 0.76 at 8.8 eV and 2.6 at 11.9 eV."]}, "run_times": {"this_property": ["HSE06 single point with band energies (58 atoms, 12 k-points, bands at 6 k-points): 54 s on 32 vCPUs (AMD EPYC).", "r²SCAN single point with independent-particle optics (58 atoms, 36 k-points, 340 bands, k·p interpolation between the k-points): 1.7 min on 16 vCPUs (AMD EPYC).", "r²SCAN single point with independent-particle optics (58 atoms, 36 k-points, 1 k-point for the optics, 107 empty bands): 68 s on 16 vCPUs (AMD EPYC).", "Together these used 74 vCPU-minutes."]}}